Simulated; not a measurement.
{"material": "In₀.₅₆₂₅Al₀.₄₃₇₅As₀.₃₇₅P₀.₆₂₅/CdS₀.₅Se₀.₅ on InP(110)", "family": "junctions between semiconductors of different families", "design": {"substrate": "InP", "face": "110", "first": "In0.5625Al0.4375As0.375P0.625", "second": "CdS0.5Se0.5"}, "junction": "In₀.₅₆₂₅Al₀.₄₃₇₅As₀.₃₇₅P₀.₆₂₅/CdS₀.₅Se₀.₅ on InP(110)", "substrate": "InP", "face": "110", "method": "VASP. Each layer is strained to the substrate's lattice and relaxed in r²SCAN+rVV10. Its band edges are HSE06's, plus the shift that spin–orbit coupling gives the valence edge in r²SCAN. A superlattice of the two, relaxed in r²SCAN, lines them up. An alloy's conduction edge is the centre of its lowest unfolded valley. Its valence edge comes from the centre of its cell's three top levels, split again by the standard three-band formula, with its parents' calculated splitting under this strain and the cell's own strength of spin–orbit coupling.", "check_against_measurements": {"summary": "Against 14 measured junctions between families, the barrier for holes missed by 0.38 eV on average and by up to 0.75. Ten have germanium or its tin alloy as one side, six of them from one laboratory, and all ten steps came out too large in size. Only two join a III–V to a II–VI, and both came out about 0.2 eV too small. The other two, with silicon and copper chloride, came out 0.6 eV too small, and silicon-rich layers were left out of these rules after that was seen. Ten were measured on (001), where the offset depends on the interface's make-up, and all were calculated on (110). Barriers for electrons missed by 0.34 on average, their changes were no better than predicting none, and the gaps weren't scored.", "properties": {"barrier for holes": {"bar": "missed, with values 0.38 eV off on average against a bar of 0.34, though its error in a change is 0.17 where predicting no change has 0.49", "least_change_taken_as_resolved": "0.65 eV"}}, "failed": {"barrier for electrons": "an error in a change of 0.34 eV, against a bar of 0.17 and 0.33 for predicting no change"}}, "limits": "The atoms are at rest and the interfaces abrupt. Each layer is taken as coherent and uniform, whether or not it could be grown so. This method's gaps are mostly too small, by up to about 0.3 eV in cubic III–V compounds, 0.5 in cubic II–VI ones and 0.9 in ZnO, so it can close a narrow gap that is really open. Real interfaces between families mix and dope each other, which is left out. Against the centre of the top levels in cells of 256 atoms, in r²SCAN without spin–orbit coupling, an alloy's valence edge was mostly within 0.04 eV, but up to 0.12 too low in alloys of very unlike anions, whose highest, partly localised level lay up to 0.18 above it. The small cell also mixes the valleys, so the conduction edge can lie 0.3 eV above the cell's lowest level, and is then uncertain by about 0.1.", "definition": "A barrier is the step in energy that a carrier meets in passing from the first layer into the second, as the mean of the superlattice's two interfaces. For electrons it is the second layer's conduction edge less the first's, and for holes the first layer's valence edge less the second's.", "barriers_eV": {"HSE06": {"electrons": -0.545, "holes": 0.621}, "HSE06 with spin–orbit coupling": {"electrons": -0.545, "holes": 0.585}}, "alignment_as_calculated": "of type II, with electrons in the second layer and holes in the first, whose edges lie 1.09 eV apart, though its smaller barrier is near enough to zero for the method's error to change the type", "first_layer": {"material": "In0.5625Al0.4375As0.375P0.625", "cell": "one special quasirandom structure of 32 atoms", "unstrained_a_by_Vegards_law_A": 5.776, "mean_strain_in_plane_percent": 1.89, "strain_along_growth_axis_percent": -1.35, "mean_tensile_stress_in_plane_GPa": 3.0, "mean_bond_lengths_A": {"Al–As": 2.485, "Al–P": 2.411, "In–As": 2.625, "In–P": 2.572}, "band_gap_eV": {"HSE06": 1.655, "HSE06 with spin–orbit coupling": 1.631}, "HSE06_valleys_above_conduction_edge_eV": {"Γ": [0.0], "X": [0.44, 0.44, 0.34], "L": [0.42, 0.41, 0.65, 0.65], "Δ": [0.52, 0.51, 0.45]}, "splitting_of_top_two_valence_bands_from_its_parents_under_this_strain_eV": 0.171, "small_cells_own_highest_level_above_the_valence_edge_eV": 0.017, "structure_before_relaxing": {"cell_A": [[8.323, 0.0, 0.0], [0.0, 11.77, 0.0], [0.0, 0.0, 8.077]], "symbols": ["In", "As", "In", "P", "In", "P", "In", "P", "In", "As", "Al", "As", "Al", "As", "In", "P", "In", "P", "Al", "P", "Al", "P", "In", "P", "Al", "As", "Al", "As", "Al", "P", "In", "P"], "positions_A": [[0.0, 0.0, 1.01], [0.0, 1.471, 3.029], [2.081, 2.942, 3.029], [2.081, 4.414, 1.01], [0.0, 0.0, 5.048], [0.0, 1.471, 7.068], [2.081, 2.942, 7.068], [2.081, 4.414, 5.048], [0.0, 5.885, 1.01], [0.0, 7.356, 3.029], [2.081, 8.828, 3.029], [2.081, 10.299, 1.01], [0.0, 5.885, 5.048], [0.0, 7.356, 7.068], [2.081, 8.828, 7.068], [2.081, 10.299, 5.048], [4.161, 0.0, 1.01], [4.161, 1.471, 3.029], [6.242, 2.942, 3.029], [6.242, 4.414, 1.01], [4.161, 0.0, 5.048], [4.161, 1.471, 7.068], [6.242, 2.942, 7.068], [6.242, 4.414, 5.048], [4.161, 5.885, 1.01], [4.161, 7.356, 3.029], [6.242, 8.828, 3.029], [6.242, 10.299, 1.01], [4.161, 5.885, 5.048], [4.161, 7.356, 7.068], [6.242, 8.828, 7.068], [6.242, 10.299, 5.048]]}, "structure_after_relaxing": {"cell_A": [[8.323, 0.0, 0.0], [0.0, 11.77, 0.0], [0.0, 0.0, 8.058]], "symbols": ["In", "As", "In", "P", "In", "P", "In", "P", "In", "As", "Al", "As", "Al", "As", "In", "P", "In", "P", "Al", "P", "Al", "P", "In", "P", "Al", "As", "Al", "As", "Al", "P", "In", "P"], "positions_A": [[-0.014, 0.012, 1.008], [-0.104, 1.653, 3.037], [2.166, 3.006, 3.06], [2.202, 4.49, 1.002], [-0.012, -0.063, 5.021], [0.004, 1.511, 7.025], [2.118, 2.967, 7.003], [2.089, 4.606, 5.033], [-0.022, 5.821, 1.075], [0.0, 7.464, 3.154], [2.121, 8.815, 3.099], [2.098, 10.224, 1.094], [-0.017, 5.82, 4.988], [-0.008, 7.255, 6.947], [2.167, 8.745, 6.976], [2.211, 10.334, 4.941], [4.182, 0.053, 1.049], [4.27, 1.526, 3.151], [6.154, 3.028, 3.062], [6.107, 4.405, 1.1], [4.182, -0.012, 4.991], [4.162, 1.396, 6.925], [6.207, 2.965, 7.007], [6.221, 4.52, 4.939], [4.172, 5.853, 1.011], [4.161, 7.342, 3.038], [6.203, 8.806, 3.101], [6.23, 10.194, 1.086], [4.169, 5.854, 5.038], [4.175, 7.137, 7.045], [6.161, 8.741, 6.974], [6.117, 10.31, 4.951]]}}, "second_layer": {"material": "CdS0.5Se0.5", "cell": "one special quasirandom structure of 32 atoms", "unstrained_a_by_Vegards_law_A": 5.989, "mean_strain_in_plane_percent": -1.74, "strain_along_growth_axis_percent": 1.87, "mean_tensile_stress_in_plane_GPa": -1.3, "mean_bond_lengths_A": {"Cd–S": 2.534, "Cd–Se": 2.629}, "band_gap_eV": {"HSE06": 1.732, "HSE06 with spin–orbit coupling": 1.67}, "HSE06_valleys_above_conduction_edge_eV": {"Γ": [0.0], "L": [2.02, 2.02, 1.77, 1.77], "X": [2.36, 2.36, 2.2], "Δ": [2.47, 2.47, 2.3]}, "splitting_of_top_two_valence_bands_from_its_parents_under_this_strain_eV": 0.077, "small_cells_own_highest_level_above_the_valence_edge_eV": 0.009, "structure_before_relaxing": {"cell_A": [[8.323, 0.0, 0.0], [0.0, 11.77, 0.0], [0.0, 0.0, 8.559]], "symbols": ["Cd", "S", "Cd", "S", "Cd", "S", "Cd", "S", "Cd", "Se", "Cd", "S", "Cd", "S", "Cd", "Se", "Cd", "Se", "Cd", "S", "Cd", "S", "Cd", "Se", "Cd", "Se", "Cd", "Se", "Cd", "Se", "Cd", "Se"], "positions_A": [[0.0, 0.0, 1.07], [0.0, 1.471, 3.21], [2.081, 2.942, 3.21], [2.081, 4.414, 1.07], [0.0, 0.0, 5.35], [0.0, 1.471, 7.489], [2.081, 2.942, 7.489], [2.081, 4.414, 5.35], [0.0, 5.885, 1.07], [0.0, 7.356, 3.21], [2.081, 8.828, 3.21], [2.081, 10.299, 1.07], [0.0, 5.885, 5.35], [0.0, 7.356, 7.489], [2.081, 8.828, 7.489], [2.081, 10.299, 5.35], [4.161, 0.0, 1.07], [4.161, 1.471, 3.21], [6.242, 2.942, 3.21], [6.242, 4.414, 1.07], [4.161, 0.0, 5.35], [4.161, 1.471, 7.489], [6.242, 2.942, 7.489], [6.242, 4.414, 5.35], [4.161, 5.885, 1.07], [4.161, 7.356, 3.21], [6.242, 8.828, 3.21], [6.242, 10.299, 1.07], [4.161, 5.885, 5.35], [4.161, 7.356, 7.489], [6.242, 8.828, 7.489], [6.242, 10.299, 5.35]]}, "structure_after_relaxing": {"cell_A": [[8.323, 0.0, 0.0], [0.0, 11.77, 0.0], [0.0, 0.0, 8.628]], "symbols": ["Cd", "S", "Cd", "S", "Cd", "S", "Cd", "S", "Cd", "Se", "Cd", "S", "Cd", "S", "Cd", "Se", "Cd", "Se", "Cd", "S", "Cd", "S", "Cd", "Se", "Cd", "Se", "Cd", "Se", "Cd", "Se", "Cd", "Se"], "positions_A": [[0.061, 0.104, 1.078], [0.026, 1.481, 3.214], [2.021, 3.039, 3.235], [2.057, 4.348, 1.058], [0.006, 0.174, 5.391], [0.023, 1.482, 7.57], [2.075, 2.97, 7.551], [2.055, 4.344, 5.414], [0.004, 5.835, 1.014], [0.024, 7.285, 3.216], [2.076, 8.925, 3.167], [2.055, 10.316, 1.055], [0.062, 5.906, 5.459], [0.026, 7.295, 7.572], [2.018, 8.855, 7.616], [2.057, 10.302, 5.412], [4.098, 0.03, 1.012], [4.139, 1.48, 3.215], [6.305, 2.966, 3.168], [6.266, 4.357, 1.055], [4.157, 0.101, 5.461], [4.137, 1.495, 7.573], [6.246, 2.894, 7.614], [6.264, 4.347, 5.412], [4.159, 5.76, 1.076], [4.137, 7.294, 3.212], [6.245, 8.852, 3.236], [6.264, 10.317, 1.056], [4.097, 5.832, 5.393], [4.139, 7.299, 7.571], [6.306, 8.78, 7.55], [6.266, 10.315, 5.416]]}}, "superlattice_before_relaxing": {"cell_A": [[8.323, 0.0, 0.0], [0.0, 11.77, 0.0], [0.0, 0.0, 33.372]], "symbols": ["In", "As", "In", "P", "In", "P", "In", "P", "In", "As", "Al", "As", "Al", "As", "In", "P", "In", "P", "Al", "P", "Al", "P", "In", "P", "Al", "As", "Al", "As", "Al", "P", "In", "P", "In", "As", "In", "P", "In", "P", "In", "P", "In", "As", "Al", "As", "Al", "As", "In", "P", "In", "P", "Al", "P", "Al", "P", "In", "P", "Al", "As", "Al", "As", "Al", "P", "In", "P", "Cd", "S", "Cd", "S", "Cd", "S", "Cd", "S", "Cd", "Se", "Cd", "S", "Cd", "S", "Cd", "Se", "Cd", "Se", "Cd", "S", "Cd", "S", "Cd", "Se", "Cd", "Se", "Cd", "Se", "Cd", "Se", "Cd", "Se", "Cd", "S", "Cd", "S", "Cd", "S", "Cd", "S", "Cd", "Se", "Cd", "S", "Cd", "S", "Cd", "Se", "Cd", "Se", "Cd", "S", "Cd", "S", "Cd", "Se", "Cd", "Se", "Cd", "Se", "Cd", "Se", "Cd", "Se"], "positions_A": [[8.308, 0.012, 1.008], [8.219, 1.653, 3.037], [2.166, 3.006, 3.06], [2.202, 4.49, 1.002], [8.311, 11.707, 5.021], [0.004, 1.511, 7.025], [2.118, 2.967, 7.003], [2.089, 4.606, 5.033], [8.301, 5.821, 1.075], [0.0, 7.464, 3.154], [2.121, 8.815, 3.099], [2.098, 10.224, 1.094], [8.306, 5.82, 4.988], [8.314, 7.255, 6.947], [2.167, 8.745, 6.976], [2.211, 10.334, 4.941], [4.182, 0.053, 1.049], [4.27, 1.526, 3.151], [6.154, 3.028, 3.062], [6.107, 4.405, 1.1], [4.182, 11.758, 4.991], [4.162, 1.396, 6.925], [6.207, 2.965, 7.007], [6.221, 4.52, 4.939], [4.172, 5.853, 1.011], [4.161, 7.342, 3.038], [6.203, 8.806, 3.101], [6.23, 10.194, 1.086], [4.169, 5.854, 5.038], [4.175, 7.137, 7.045], [6.161, 8.741, 6.974], [6.117, 10.31, 4.951], [8.308, 0.012, 9.066], [8.219, 1.653, 11.095], [2.166, 3.006, 11.118], [2.202, 4.49, 9.06], [8.311, 11.707, 13.079], [0.004, 1.511, 15.083], [2.118, 2.967, 15.061], [2.089, 4.606, 13.091], [8.301, 5.821, 9.134], [0.0, 7.464, 11.212], [2.121, 8.815, 11.158], [2.098, 10.224, 9.152], [8.306, 5.82, 13.046], [8.314, 7.255, 15.005], [2.167, 8.745, 15.034], [2.211, 10.334, 12.999], [4.182, 0.053, 9.107], [4.27, 1.526, 11.209], [6.154, 3.028, 11.12], [6.107, 4.405, 9.158], [4.182, 11.758, 13.049], [4.162, 1.396, 14.983], [6.207, 2.965, 15.065], [6.221, 4.52, 12.997], [4.172, 5.853, 9.069], [4.161, 7.342, 11.096], [6.203, 8.806, 11.159], [6.23, 10.194, 9.144], [4.169, 5.854, 13.097], [4.175, 7.137, 15.104], [6.161, 8.741, 15.032], [6.117, 10.31, 13.009], [0.061, 0.104, 17.194], [0.026, 1.481, 19.33], [2.021, 3.039, 19.352], [2.057, 4.348, 17.175], [0.006, 0.174, 21.507], [0.023, 1.482, 23.686], [2.075, 2.97, 23.667], [2.055, 4.344, 21.53], [0.004, 5.835, 17.13], [0.024, 7.285, 19.332], [2.076, 8.925, 19.283], [2.055, 10.316, 17.172], [0.062, 5.906, 21.576], [0.026, 7.295, 23.689], [2.018, 8.855, 23.733], [2.057, 10.302, 21.529], [4.098, 0.03, 17.128], [4.139, 1.48, 19.331], [6.305, 2.966, 19.285], [6.266, 4.357, 17.171], [4.157, 0.101, 21.578], [4.137, 1.495, 23.689], [6.246, 2.894, 23.73], [6.264, 4.347, 21.529], [4.159, 5.76, 17.192], [4.137, 7.294, 19.328], [6.245, 8.852, 19.352], [6.264, 10.317, 17.172], [4.097, 5.832, 21.509], [4.139, 7.299, 23.688], [6.306, 8.78, 23.667], [6.266, 10.315, 21.532], [0.061, 0.104, 25.822], [0.026, 1.481, 27.958], [2.021, 3.039, 27.979], [2.057, 4.348, 25.802], [0.006, 0.174, 30.135], [0.023, 1.482, 32.314], [2.075, 2.97, 32.295], [2.055, 4.344, 30.158], [0.004, 5.835, 25.758], [0.024, 7.285, 27.96], [2.076, 8.925, 27.911], [2.055, 10.316, 25.799], [0.062, 5.906, 30.203], [0.026, 7.295, 32.317], [2.018, 8.855, 32.36], [2.057, 10.302, 30.156], [4.098, 0.03, 25.756], [4.139, 1.48, 27.959], [6.305, 2.966, 27.912], [6.266, 4.357, 25.799], [4.157, 0.101, 30.205], [4.137, 1.495, 32.317], [6.246, 2.894, 32.358], [6.264, 4.347, 30.157], [4.159, 5.76, 25.82], [4.137, 7.294, 27.956], [6.245, 8.852, 27.98], [6.264, 10.317, 25.8], [4.097, 5.832, 30.137], [4.139, 7.299, 32.315], [6.306, 8.78, 32.294], [6.266, 10.315, 30.16]]}, "superlattice_after_relaxing": {"cell_A": [[8.323, 0.0, 0.0], [0.0, 11.77, 0.0], [0.0, 0.0, 33.372]], "symbols": ["In", "As", "In", "P", "In", "P", "In", "P", "In", "As", "Al", "As", "Al", "As", "In", "P", "In", "P", "Al", "P", "Al", "P", "In", "P", "Al", "As", "Al", "As", "Al", "P", "In", "P", "In", "As", "In", "P", "In", "P", "In", "P", "In", "As", "Al", "As", "Al", "As", "In", "P", "In", "P", "Al", "P", "Al", "P", "In", "P", "Al", "As", "Al", "As", "Al", "P", "In", "P", "Cd", "S", "Cd", "S", "Cd", "S", "Cd", "S", "Cd", "Se", "Cd", "S", "Cd", "S", "Cd", "Se", "Cd", "Se", "Cd", "S", "Cd", "S", "Cd", "Se", "Cd", "Se", "Cd", "Se", "Cd", "Se", "Cd", "Se", "Cd", "S", "Cd", "S", "Cd", "S", "Cd", "S", "Cd", "Se", "Cd", "S", "Cd", "S", "Cd", "Se", "Cd", "Se", "Cd", "S", "Cd", "S", "Cd", "Se", "Cd", "Se", "Cd", "Se", "Cd", "Se", "Cd", "Se"], "positions_A": [[8.304, 0.069, 1.042], [8.216, 1.78, 3.008], [2.162, 3.13, 3.047], [2.187, 4.595, 0.982], [8.311, 11.829, 5.001], [0.002, 1.628, 7.014], [2.112, 3.089, 7.005], [2.09, 4.722, 5.032], [8.306, 5.898, 1.114], [-0.002, 7.593, 3.141], [2.118, 8.946, 3.109], [2.083, 10.317, 1.093], [8.308, 5.938, 4.979], [8.315, 7.377, 6.935], [2.164, 8.868, 6.984], [2.211, 10.457, 4.954], [4.186, 0.075, 1.133], [4.271, 1.652, 3.153], [6.156, 3.16, 3.085], [6.116, 4.524, 1.146], [4.18, 11.882, 4.995], [4.16, 1.522, 6.923], [6.209, 3.083, 7.016], [6.222, 4.641, 4.962], [4.162, 5.902, 1.098], [4.157, 7.471, 3.052], [6.201, 8.938, 3.1], [6.243, 10.268, 1.06], [4.167, 5.978, 5.042], [4.172, 7.263, 7.04], [6.161, 8.862, 6.974], [6.114, 10.433, 4.955], [8.308, 0.138, 9.065], [8.216, 1.783, 11.097], [2.165, 3.133, 11.128], [2.2, 4.612, 9.064], [8.31, 11.823, 13.073], [0.009, 1.536, 15.131], [2.089, 2.97, 14.986], [2.089, 4.727, 13.126], [8.301, 5.948, 9.127], [-0.001, 7.574, 11.212], [2.119, 8.927, 11.152], [2.095, 10.347, 9.157], [8.309, 5.954, 13.071], [8.321, 7.331, 15.068], [2.13, 8.833, 14.97], [2.203, 10.461, 12.983], [4.182, 0.172, 9.095], [4.272, 1.652, 11.187], [6.152, 3.162, 11.113], [6.108, 4.532, 9.155], [4.18, 11.878, 13.02], [4.152, 1.474, 14.952], [6.234, 2.946, 14.943], [6.223, 4.644, 13.002], [4.17, 5.971, 9.051], [4.159, 7.457, 11.062], [6.202, 8.919, 11.152], [6.232, 10.315, 9.144], [4.166, 5.991, 13.071], [4.161, 7.315, 15.014], [6.191, 8.812, 14.969], [6.121, 10.432, 12.995], [0.072, 0.051, 17.166], [0.027, 1.359, 19.355], [2.036, 2.905, 19.359], [2.098, 4.259, 17.19], [0.008, 0.049, 21.527], [0.023, 1.364, 23.698], [2.081, 2.848, 23.669], [2.059, 4.221, 21.531], [0.003, 5.751, 17.126], [0.028, 7.153, 19.365], [2.083, 8.792, 19.247], [2.084, 10.204, 17.122], [0.058, 5.774, 21.603], [0.025, 7.171, 23.706], [2.025, 8.729, 23.712], [2.056, 10.169, 21.501], [4.097, 0.032, 17.021], [4.137, 1.331, 19.326], [6.291, 2.827, 19.244], [6.225, 4.26, 17.129], [4.156, -0.033, 21.583], [4.14, 1.365, 23.694], [6.243, 2.781, 23.718], [6.265, 4.211, 21.498], [4.158, 5.799, 17.033], [4.135, 7.152, 19.304], [6.24, 8.706, 19.35], [6.244, 10.234, 17.191], [4.104, 5.706, 21.499], [4.142, 7.163, 23.689], [6.303, 8.656, 23.659], [6.269, 10.185, 21.522], [0.057, -0.028, 25.826], [0.027, 1.352, 27.959], [2.028, 2.906, 27.962], [2.063, 4.233, 25.801], [0.009, 0.068, 30.151], [0.005, 1.471, 32.293], [2.096, 2.999, 32.395], [2.055, 4.207, 30.136], [0.001, 5.713, 25.778], [0.025, 7.173, 27.972], [2.081, 8.812, 27.907], [2.059, 10.189, 25.786], [0.055, 5.753, 30.188], [0.01, 7.187, 32.291], [2.033, 8.762, 32.394], [2.058, 10.18, 30.161], [4.102, -0.091, 25.77], [4.138, 1.339, 27.987], [6.298, 2.829, 27.912], [6.262, 4.231, 25.802], [4.156, -0.014, 30.258], [4.153, 1.433, 32.362], [6.225, 2.967, 32.524], [6.268, 4.193, 30.167], [4.163, 5.654, 25.847], [4.136, 7.17, 28.005], [6.241, 8.736, 27.988], [6.261, 10.185, 25.799], [4.107, 5.669, 30.167], [4.169, 7.144, 32.386], [6.305, 8.739, 32.352], [6.268, 10.203, 30.166]]}, "run_times": ["r²SCAN+rVV10 relaxation of a strained layer in VASP, 2 runs (32 atoms): 808 to 1,447 s each on 16 vCPUs (AMD EPYC).", "r²SCAN and HSE06 levels of a strained layer in VASP, 2 runs (32 atoms): 1,144 to 2,618 s each on 16 vCPUs (AMD EPYC).", "r²SCAN levels of a strained layer, without and with spin–orbit coupling, in VASP, 2 runs (32 atoms): 363 to 1,045 s each on 16 vCPUs (AMD EPYC).", "r²SCAN relaxation of the superlattice in VASP (128 atoms): 2,586 s on 60 vCPUs (AMD EPYC)."]}